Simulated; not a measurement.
{"formula": "C6H3N3O9", "space_group": "P2_1", "property": "band gap", "method": {"name": "HSE06, without phonons or spin–orbit coupling, but for the values that name the coupling", "program": "dft", "known_error": ""}, "notes": ["HSE06's band edges were sought on its k-mesh, at points where the ground state's bands lie at or near their edges, and where its own levels pointed to a narrower gap. So a place that symmetry doesn't fix is usually taken from those bands, and is only rough.", "Coordinates of k are in the reciprocal axes of the conventional cell."], "values": {"band_gap_eV": 3.32, "gap_type": "indirect", "valence_top_at": "Γ", "conduction_bottom_at": "zone-boundary point k = (0.5, 0, −0.5)", "least_direct_gap_eV": 3.38, "least_direct_gap_at": "near k = (0.25, 0, −0.08)", "band_gap_with_spin_orbit_eV": 3.32}, "structure": {"cell": {"a": 8.057, "b": 6.166, "c": 9.035, "beta": 108.01}, "sites": [["C", "2a", 0.0562, 0, 0.181], ["C", "2a", 0.0661, 0.8833, 0.715], ["C", "2a", 0.1159, 0.3453, 0.3297], ["C", "2a", 0.121, 0.5505, 0.866], ["C", "2a", 0.1754, 0.1486, 0.28], ["C", "2a", 0.1859, 0.7354, 0.8126], ["H", "2a", 0.2385, 0.8191, 0.1713], ["H", "2a", 0.3435, 0.42, 0.4416], ["H", "2a", 0.3787, 0.8878, 0.7949], ["O", "2a", 0.0358, 0.2186, 0.5999], ["O", "2a", 0.1079, 0.8242, 0.1276], ["O", "2a", 0.2241, 0.4845, 0.4168], ["O", "2a", 0.2319, 0.2182, 0.9642], ["O", "2a", 0.29, 0.0681, 0.6643], ["O", "2a", 0.3388, 0.506, 0.0969], ["O", "2a", 0.3546, 0.7626, 0.8554], ["O", "2a", 0.4084, 0.9333, 0.2801], ["O", "2a", 0.4617, 0.2308, 0.411], ["N", "2a", 0.132, 0.0671, 0.6565], ["N", "2a", 0.2398, 0.4152, 0.9823], ["N", "2a", 0.3553, 0.1025, 0.3252]], "relaxed_in": "r²SCAN+rVV10", "starting_structure": "a measured one from the Crystallography Open Database"}, "ground_state": {"method": "r²SCAN+rVV10", "program": "dft", "energy_above_hull_meV_per_atom": 625, "band_gap_eV": 2.48, "magnetic_order": "none"}, "notes_on_the_results": {"notes": ["Spin–orbit coupling doesn't change the gap in r²SCAN on this structure, and so is taken not to change HSE06's.", "The remaining notes are on the crystal's structure and ground state.", "Its volume ends 7% smaller and its cell's c ends 7% shorter than in the measured structure from which it began. The calculation leaves out thermal and zero-point expansion."]}, "run_times": {"this_property": ["HSE06 single point with band energies (42 atoms, 24 k-points, bands at 5 k-points): 58 s on 16 vCPUs (Intel Xeon).", "r²SCAN single point (42 atoms, 24 k-points): 29 s on 4 vCPUs (Intel Xeon).", "r²SCAN single point (42 atoms, 100 k-points): 16 s on 16 vCPUs (AMD EPYC).", "r²SCAN single point with band energies, 2 runs (42 atoms, 24 k-points): 16 s (bands at 26 k-points) and 21 s (bands at 76 k-points) on 16 vCPUs (AMD EPYC).", "r²SCAN+SOC single point with band energies (42 atoms, 24 k-points, with a search for the band edges over many further k-points): 63 s on 16 vCPUs (AMD EPYC).", "Together these used 48 vCPU-minutes.", "Of these, the runs added for a study of the band edges with spin–orbit coupling (methods run: r²SCAN, r²SCAN+SOC) used 33 vCPU-minutes.", "A calculation may also rest on runs that weren't added for it."]}}